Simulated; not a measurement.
{"formula": "TiZn", "space_group": "P4/mmm", "property": "relaxed structure and formation energy", "method": {"name": "r²SCAN", "program": "dft", "known_error": "On alloys and other crystals with few anions or none in our tests, it missed measured formation enthalpies by 0.05 eV per atom and volumes by 1.5% on average. Its competing phases and elements may have used one too. Put on one zero, their energies agreed within 0.13 meV per atom in nine of ten, but about one magnetic run in fifty ended in another state."}, "notes": ["A learned potential took the relaxation's first steps, and DFT finished it. No distortion of lower symmetry was looked for, except any that an order of spins or orbitals brings, so the crystal may be unstable against one.", "The hull is built from a list of measured and predicted phases of these elements, in the same method. Most of those were relaxed by a learned potential and then loosely by DFT, which in a few left the potential's cell as it was.", "In our tests the cohesive energies of 22 transition metals missed by 0.4 eV per atom on average, and a compound carries its elements' errors in proportion.", "The states at the Fermi level are averaged over about 0.1 eV.", "The formation energy is relative to ω-Ti (lower in r²SCAN than its usual form) and hcp Zn.", "r²SCAN can give a metal moments that are too large, or that the real one lacks, and can choose the wrong order."], "values": {"formation_energy_eV_per_atom": -0.263, "energy_above_hull_meV_per_atom": 0, "cohesive_energy_eV_per_atom": 3.34, "band_gap_eV": 0.0, "states_at_fermi_level_per_eV_per_atom": 0.5, "unenhanced_sommerfeld_coefficient_mJ_per_K2_per_mol_of_atoms": 1.19, "density_g_per_cm3": 6.12, "volume_Å3_per_atom": 15.36, "magnetic_order": "antiferromagnetic", "kind_of_order_is_decided_in_this_method": true, "net_moment_μB_per_formula_unit": 0.0, "dimensions_of_bonding": 3, "is_polar": false, "nearest_neighbours_Å": {"Ti–Zn": 2.78}, "neighbours": {"Ti": "8 Zn at 2.78 Å and 4 Ti at 2.82 Å [cuboctahedron]", "Zn": "8 Ti at 2.78 Å and 4 Zn at 2.82 Å [cuboctahedron]"}, "lowest_mixture_of_other_formulas": [{"formula": "Ti6Zn7", "space_group": "R-3m", "share_of_atoms": 0.722, "formation_energy_eV_per_atom": -0.252, "structure_is_from": "OQMD"}, {"formula": "Ti3Zn2", "space_group": "I4/mmm", "share_of_atoms": 0.278, "formation_energy_eV_per_atom": -0.211, "structure_is_from": "OQMD"}], "energy_above_that_mixture_meV_per_atom": -22}, "structure": {"cell": {"a": 2.822, "c": 3.858}, "sites": [["Ti", "1a", 0, 0, 0], ["Zn", "1d", 0.5, 0.5, 0.5]], "relaxed_in": "r²SCAN", "before_relaxation": {"source": "a calculated one from the Open Quantum Materials Database", "space_group": "P4/mmm", "cell": {"a": 2.803, "c": 3.907}, "sites": [["Ti", "1a", 0, 0, 0], ["Zn", "1d", 0.5, 0.5, 0.5]]}}, "notes_on_the_results": {"notes": ["Another structure of this formula, one from the Materials Project in space group Pm-3m, lies 34 meV per atom above the crystal.", "The relaxed crystal is itself among the listed phases, one built by analogy with a form of TiHg."]}, "run_times": {"relaxation_and_ground_state": ["The learned potential PET-MAD, first guess at the structure, which DFT may not use (2 atoms): 10 s on 4 vCPUs (AMD EPYC).", "r²SCAN single point, 9 runs: from 5 s (2 atoms, 256 k-points, spin-polarised) to 12 s (8 atoms, 576 k-points, spin-polarised, light settings) on 4 vCPUs (AMD EPYC), summing to 86 s.", "r²SCAN single point, 4 runs (8 atoms, spin-polarised): from 7 s (576 k-points, light settings) to 18 s (1,728 k-points) on 16 vCPUs (AMD EPYC), summing to 41 s.", "r²SCAN relaxation (2 atoms, 2,916 k-points, spin-polarised, 6 steps): 17 s on 4 vCPUs (AMD EPYC).", "r²SCAN relaxation, 7 runs (spin-polarised): from 9 s (4 atoms, 600 k-points, 8 steps) to 25 s (8 atoms, 1,728 k-points, 6 steps) on 16 vCPUs (AMD EPYC), summing to 1.8 min.", "r²SCAN single point with band energies (4 atoms, 3,456 k-points, bands at 328 k-points, spin-polarised): 10 s on 16 vCPUs (AMD EPYC).", "Together these used 49 vCPU-minutes."]}}